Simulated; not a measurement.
{"formula": "RbYS2", "space_group": "R-3m", "property": "point defect", "of": {"defect": "interstitial S"}, "method": {"name": "HSE06 supercell at one k-point, with the atoms held where r²SCAN+rVV10 left them after a search in PBEsol, and corrected for its size", "program": "VASP 6.6.1, with our DFT code for the band gap and the permittivities, and pydefect 0.10.1 for the correction"}, "notes": ["Charges from +2 to −2 were calculated, in a supercell of 48 atoms whose images lie 11.4 Å apart. There, at one mean-value k-point, away from Γ, VASP relaxed 16 defect structures with PBEsol, and then, with r²SCAN+rVV10, the best at each charge that the defect held. A relaxation stops, often at its first step in the second functional, once it is predicted to gain under 4 meV more in the first or 8 meV in the second, and that gain is counted. One that runs out of steps may have up to 50 meV left. The size correction (after Kumagai and Oba) uses a static permittivity of 7.2 to 12.4 by axis.", "VASP then ran HSE06 on six of the defect's structures and on the perfect cell, with the atoms held. Those are the states that were stable in r²SCAN or might become so, and the hybrid hasn't tested any other charge. The valence-band top is the perfect cell's highest level, moved by r²SCAN's step from its k-point to the true top, and the gap of 3.3 eV is HSE06's by our DFT code.", "Only its likeliest places were calculated, so a lower one may have been missed. Only the nearest neighbours are listed, so longer bonds may be left out.", "The remaining notes are on the crystal's structure and ground state.", "The gap in r²SCAN+rVV10 is typically 20 to 30% too narrow, by our tests."], "caution": "Some of these results are doubtful; see the notes after them.", "structure": {"cell": {"a": 4.046, "c": 22.828}, "sites": [["Rb", "3a", 0, 0, 0], ["Y", "3b", 0, 0, 0.5], ["S", "6c", 0, 0, 0.2313]], "relaxed_in": "r²SCAN+rVV10", "starting_structure": "a measured one from the Crystallography Open Database"}, "values": {"host_band_gap_eV": 3.27, "stable_charges": [2, 0, -2], "transition_levels": [{"charges": "+2/0", "above_valence_band_eV": 0.47, "below_conduction_band_eV": 2.79}, {"charges": "0/-2", "above_valence_band_eV": 3.13, "below_conduction_band_eV": 0.14}]}, "ground_state": {"method": "r²SCAN+rVV10", "program": "our DFT code", "energy_above_hull_meV_per_atom": 0, "magnetic_order": "none"}, "notes_on_the_results": {"notes": ["As the Fermi level rises through the gap, the defect's charge goes from +2 to 0, then −2. (+2/0) lies 0.47 eV above the valence-band top and 2.79 eV below the conduction-band bottom. It takes more than one electron at once (negative U), and there the charge +1 lies 0.10 eV higher. (0/−2) lies 3.13 eV above the valence-band top and 0.14 eV below the conduction-band bottom. It takes more than one electron at once (negative U), and there the charge −1 lies 0.62 eV higher.", "Counting from the valence-band top, the study from r²SCAN+rVV10's energies, in the same gap, has (+2/+1) at 0.45 eV; (+1/0) at 0.48 eV; (0/−2) at 3.09 eV.", "At a charge of −2, it has 3 Y at 2.59 Å, 4 S at 2.81 to 3.14 Å and 1 Rb at 2.82 Å. At a charge of 0, it has 1 S at 2.07 Å, and one S atom has moved 1.1 Å away from it. At a charge of +2, it has 2 S at 2.11 Å.", "That near the conduction-band bottom, and at so high a charge, (0/−2) may not lie in the gap at all, given the error of the correction for the cell's size.", "HSE06 often makes so wide a gap too narrow, by a few tenths of an eV or, in the widest, by over 2 eV, so levels may lie further from one edge or both than is given, and one just inside the true gap may be missed."], "on_the_method": {"known_error": "This sort of defect wasn't checked systematically, but donors' levels deeper than 0.1 eV were 0.3 eV from measured ones on average, and anion vacancies' 0.5 eV."}}, "run_times": {"this_property": ["Our DFT code, r²SCAN single point, 2 runs (4 atoms): 4 s (100 k-points) and 6 s (392 k-points) on 4 vCPUs (AMD EPYC).", "Our DFT code, r²SCAN single point with band energies, 2 runs (4 atoms, 100 k-points): 4 s (bands at 8 k-points) and 6 s (bands at 68 k-points) on 4 vCPUs (AMD EPYC).", "Our DFT code, HSE06 single point (4 atoms, 100 k-points): 10 s on 16 vCPUs (AMD EPYC).", "Our DFT code, r²SCAN single point with band energies (4 atoms, 196 k-points, bands at 4 k-points): 5 s on 4 vCPUs (AMD EPYC).", "Our DFT code, r²SCAN DFPT Γ-point phonons, permittivity and Born charges with their ground state (4 atoms, 100 k-points, further k-points of its own for the field's response): 23 s on 4 vCPUs (AMD EPYC).", "pydefect, finite-size charge corrections, 27 runs: 2 to 4 s each on 4 vCPUs (AMD EPYC), summing to 67 s.", "Its runs, timed or not, include those on the perfect crystal, and the semilocal search for the defect's structures."]}}